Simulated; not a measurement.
{"series": "The resistivity of foreign atoms on the Co site of CoAl", "what_changes": "the foreign element", "about": "These values are gathered from the members' own records, and the series may have further members that aren't given here. A pair of members is compared in the methods that have both. The methods disagree on it if two put it in opposite orders, each by more than any stated margin, and it's otherwise too close to tell if one is within that margin. Signs are counted likewise. A percentage is null where the mean size is within the margin. Agreement between methods doesn't show that they're right.", "quantities": [{"quantity": "the added resistivity in the dilute limit, in µΩ·cm per at.%, as a mean over directions", "methods_and_checks": ["The cold residual resistivity of a lone relaxed defect, by plane-wave PAW DFT, with no spin–orbit coupling. This method passed its lab check on elemental metals. The main method differed from the measured residual resistivities of 67 solutes and vacancies, in 12 elemental metals, by 30% on average, where our limit for passing is 35%. The 6 vacancies were off by a factor of 1.6 on average (5 too high), and the 12 solutes in cobalt by a factor of 1.6 on average (11 too low). The worst was a magnetic solute, too low by a factor of 4.9 in r²SCAN, but within a quarter in three other functionals. The main method differed from 6 less certain values, among them Ru's only two, by a factor of 2.3 on average. We found no measurement for Rh, Ir or a compound."], "members": [{"member": "C bound to a vacancy on the Co site"}, {"member": "O bound to a vacancy on the Co site"}, {"member": "F bound to a vacancy on the Co site"}, {"member": "Mg"}, {"member": "Si"}, {"member": "Cl"}, {"member": "Ti"}, {"member": "Ni"}, {"member": "Cu"}, {"member": "Ru"}, {"member": "W"}]}]}